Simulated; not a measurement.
{"formula": "ThCuIn", "space_group": "F-43m", "property": "band gap", "method": {"name": "HSE06, without phonons or spin–orbit coupling, but for the values that name the coupling", "program": "dft", "known_error": "In our tests HSE06 closed several narrow gaps, of up to 0.3 eV, and an optical one of 0.75 eV. A zero can also be false where the real crystal has a lower symmetry."}, "values": {"band_gap_eV": 0.0, "band_gap_with_spin_orbit_eV": 0.0}, "structure": {"cell": {"a": 6.655}, "sites": [["Th", "4a", 0, 0, 0], ["Cu", "4c", 0.25, 0.25, 0.25], ["In", "4b", 0.5, 0.5, 0.5]], "relaxed_in": "r²SCAN", "starting_structure": "a calculated one from the Open Quantum Materials Database"}, "ground_state": {"method": "r²SCAN", "program": "dft", "energy_above_hull_meV_per_atom": 0, "band_gap_eV": 0.0, "band_gap_with_spin_orbit_eV": 0.0, "magnetic_order": "none"}, "notes_on_the_results": {"notes": ["The valence and conduction bands overlap, by at least 0.39 eV.", "When HSE06 is made self-consistent with spin–orbit coupling, any gap is still under 0.05 eV."]}, "run_times": {"this_property": ["HSE06 single point with band energies (3 atoms, 6×6×6 k-mesh, bands at 3 k-points): 8 s on 16 vCPUs (AMD EPYC).", "HSE06+SOC single point with band energies (3 atoms, 6×6×6 k-mesh, bands at 1 k-point): 81 s on 16 vCPUs (Intel Xeon).", "Together these used 24 vCPU-minutes."]}}